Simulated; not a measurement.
{"formula": "BaZn(BO3)F", "space_group": "P-6", "property": "second-order optical susceptibility", "method": {"name": "r²SCAN perturbation theory to third order, for the electrons at low frequency with the ions held", "program": "The DFT code, with our own scripts for the figures over directions", "known_error": "In our tests on 17 crystals with gaps over 1.5 eV in r²SCAN, a main entry was typically 15% from the one measured with infrared light and at worst 3 times it, in NaNO₂, and small entries were far rougher."}, "notes": ["The response has local fields but no excitons, and keeps r²SCAN's own gap, which is about 4.2 eV on its k-mesh, though a mesh can miss the band edges.", "d is half of χ⁽²⁾, in Voigt's notation with x along a and z along c. Symmetry, and Kleinman's at low frequency, gives the entries that aren't listed, and all change sign in the inverted crystal.", "A powder's d is Kurtz and Perry's root mean square over orientations, which ignores phase matching. The largest d is a size, without its sign.", "Miller's ratio is the powder's d over the cube of the mean linear susceptibility.", "r²SCAN can make the gap of an oxide of Zn far too narrow and the electrons' response too large, as in our tests it made ZnO's d₃₃ three times what Zu et al. (arXiv:2304.14532) measured.", "The remaining notes are on the crystal's structure and ground state.", "The gap in r²SCAN is typically 20 to 30% too narrow, by our tests."], "values": {"powder_d_pm_per_V": 1.38, "largest_d_with_pump_and_harmonic_polarised_alike_pm_per_V": 2.0, "light_polarised_for_that_d": "at θ = 90° from z and φ = −8° from x", "d_pm_per_V": {"d11": 1.83, "d22": 0.82}, "refractive_indices_for_light_polarised": {"across c": 1.718, "along c": 1.673}, "miller_ratio_pm_per_V": 0.201}, "structure": {"cell": {"a": 5.062, "c": 4.294}, "sites": [["Ba", "1a", 0, 0, 0], ["Zn", "1d", "1/3", "2/3", 0.5], ["B", "1f", "2/3", "1/3", 0.5], ["O", "3k", 0.3837, 0.074, 0.5], ["F", "1c", "1/3", "2/3", 0]], "relaxed_in": "r²SCAN", "starting_structure": "a measured one from the Crystallography Open Database"}, "ground_state": {"method": "r²SCAN", "program": "dft", "energy_above_hull_meV_per_atom": 8, "magnetic_order": "none"}, "run_times": {"this_property": ["r²SCAN DFPT Raman tensors and χ⁽²⁾ with their ground state (7 atoms, 36 k-points, 5×5×5 k-mesh for the density and further k-points of its own for the field's response): 24 s on 16 vCPUs (AMD EPYC)."]}}